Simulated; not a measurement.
{"formula": "YbAsO4", "space_group": "I4_1/amd", "property": "lattice thermal conductivity", "of": {"temperature_K": 300}, "method": {"name": "the phonons' Boltzmann equation with three-phonon, four-phonon and isotope scattering but none by spins, and wave-like tunnelling between branches, on forces from r²SCAN", "program": "The DFT code, phono3py 4.13 and FourPhonon 1.3, with our own scripts for the force constants", "known_error": "In our test of r²SCAN near 300 K on 44 crystals that are bonded in three dimensions, it lay typically 13% above single crystals' measured values and 50% above polycrystals', and one in ten was off by a factor of 2. None of those was a metal or a magnet, or held hydrogen."}, "notes": ["The conductivity is a mean over directions, for the perfect lattice as it is at 0 K, whether or not that survives to this temperature.", "The force constants were fitted to the forces in 40 randomly displaced supercells, with Born charges found by perturbation theory with PBEsol+U, on the crystal as relaxed in that, with a U of 5.4 eV on Yb.", "The strongest bonds set the cubic forces' share, which says little of a loosely held atom.", "The carriers' medians are weighted by the heat that each mode carries, and that of the free path needn't be the product of the other two. These medians follow whichever modes still carry the heat, so more scattering can raise them.", "Branches are counted from the lowest at each wavevector.", "The phonons' mesh has 686 wavevectors, and a listed mode's share of the heat is that of all its equivalent wavevectors together. The modes nearest Γ also stand for the longer waves that the mesh misses, so their shares, and those of the lowest frequencies, depend on the mesh.", "Tunnelling between branches is in the conductivity, and is left out of the shares of the heat and of the medians.", "The heat capacity and the diffusivity too are the vibrations' alone.", "Wavevectors q are in the reciprocal axes of the conventional cell.", "The values leave out spin–orbit coupling.", "The remaining notes are on the crystal's structure and ground state.", "r²SCAN binds trivalent Yb too weakly, by about 0.6 eV for each Yb atom beyond its usual error, and divalent YbCl₂ by 0.4, in our tests against measurement. It also puts Yb's filled 4f levels too high, which narrows the gap of a compound of divalent Yb or closes it.", "Beside the open 4f shell of trivalent Ce, Eu or Yb, the gap in r²SCAN usually opens at the 4f levels, and was 4 to 8 times too narrow in our tests on five oxides.", "With spin–orbit coupling a gap in r²SCAN is usually too narrow, so it needn't be nearer the real one than the gap without.", "r²SCAN can choose the wrong magnetic order, or give one to a crystal that really has none."], "caution": "Some of these results are doubtful; see the notes after them.", "values": {"conductivity_W_per_m_K": 9.1, "conductivity_by_axis_W_per_m_K": {"a": 8.5, "b": 8.5, "c": 10}, "isotopically_pure_conductivity_W_per_m_K": 9.1, "conductivity_in_100_nm_grains_W_per_m_K": 5.9, "conductivity_by_axis_within_one_100_nm_grain_W_per_m_K": {"a": 5.4, "b": 5.4, "c": 6.8}, "frequency_below_which_heat_is_carried_in_100_nm_grains_cm-1": {"50%": 80, "90%": 224}, "percent_of_heat_by_the_lowest_three_branches_in_100_nm_grains": 66, "lattice_thermal_diffusivity_mm2_per_s": 3.8, "isochoric_heat_capacity_MJ_per_m3_K": 2.42, "heat_carriers": {"median_free_path_nm": 42, "median_speed_km_per_s": 3.0, "median_lifetime_ps": 14, "percent_of_heat_capacity_that_carries_half_the_heat": 1.3}, "frequency_below_which_heat_is_carried_cm-1": {"50%": 64, "90%": 155}, "percent_of_heat_by_frequency_cm-1": {"0 to 50": 34, "50 to 100": 42, "100 to 150": 13, "150 to 200": 4, "200 to 250": 1, "250 to 300": 1, "over 300": 4}, "percent_of_heat_by_branch": {"1": 33, "2": 24, "3": 19, "4": 2, "5": 4, "6": 3, "7 to 36": 14}, "modes_that_carry_the_most_heat": [{"branch": 3, "at": "q = (1/7, 0, 1/7)", "equivalent_wavevectors": 8, "frequency_cm-1": 64, "speed_km_per_s": 6.1, "lifetime_ps": 19, "percent_of_heat": 4.1}, {"branch": 2, "at": "q = (1/7, 0, 0)", "equivalent_wavevectors": 4, "frequency_cm-1": 22, "speed_km_per_s": 3.1, "lifetime_ps": 130, "percent_of_heat": 4.0}, {"branch": 1, "at": "q = (1/7, 0, 0)", "equivalent_wavevectors": 4, "frequency_cm-1": 13, "speed_km_per_s": 1.8, "lifetime_ps": 340, "percent_of_heat": 3.5}, {"branch": 1, "at": "q = (1/7, 0, 1/7)", "equivalent_wavevectors": 8, "frequency_cm-1": 27, "speed_km_per_s": 2.8, "lifetime_ps": 68, "percent_of_heat": 3.1}, {"branch": 3, "at": "q = (1/7, 0, 0)", "equivalent_wavevectors": 4, "frequency_cm-1": 42, "speed_km_per_s": 6.0, "lifetime_ps": 25, "percent_of_heat": 2.8}, {"branch": 3, "at": "q = (1/7, 1/7, 1/7)", "equivalent_wavevectors": 8, "frequency_cm-1": 70, "speed_km_per_s": 5.7, "lifetime_ps": 17, "percent_of_heat": 2.8}, {"branch": 2, "at": "q = (1/7, 0, 1/7)", "equivalent_wavevectors": 8, "frequency_cm-1": 39, "speed_km_per_s": 3.7, "lifetime_ps": 28, "percent_of_heat": 2.3}, {"branch": 1, "at": "q = (2/7, 1/7, 0)", "equivalent_wavevectors": 8, "frequency_cm-1": 46, "speed_km_per_s": 4.7, "lifetime_ps": 20, "percent_of_heat": 1.8}], "heat_capacity_weighted_anharmonic_linewidth_percent_of_frequency": 1.6, "cubic_forces_at_classical_thermal_displacements_percent_of_harmonic": 14, "four_phonon_percent_of_heat_carrying_phonons_scattering": 6, "tunnelling_percent_of_conductivity": 4}, "structure": {"origin_choice": 2, "cell": {"a": 6.985, "c": 6.245}, "sites": [["Yb", "4a", 0, 0.75, 0.125], ["As", "4b", 0, 0.25, 0.375], ["O", "16h", 0, 0.0676, 0.198]], "relaxed_in": "r²SCAN", "starting_structure": "a measured one from the Crystallography Open Database"}, "ground_state": {"method": "r²SCAN", "program": "dft", "energy_above_hull_meV_per_atom": 0, "magnetic_order": "antiferromagnetic", "kind_of_order_is_decided_in_this_method": false}, "notes_on_the_results": {"notes": ["The forces are those of the antiferromagnetic state that was calculated, at 0 K. Its spins then have less symmetry than the crystal, so the fit averages the force constants over their domains, and misses the harmonic forces by 1.7%. Heat that the spins carry is left out, and so is their scattering of phonons. That scattering would lower the lattice's part, above all where the spins are disordered. In our test at 300 K, MnF₂, MnO and MnTe, and NiO and Fe₂O₃ with a U, came out at 0.7 to 1.4 times their measured conductivities, but Cr₂O₃ at 3.4 times.", "The conductivity would be 7% higher without four-phonon scattering, and 2% higher in the relaxation-time approximation.", "Our own correction for the longest sound waves, which phono3py's mesh samples poorly, gives 12% of the conductivity.", "The grains' walls are taken to scatter every phonon. The conductivity in grains includes 0.35 W/(m K) of tunnelling, which was calculated again with the walls' scattering added to the modes' widths. The values by axis within one grain include tunnelling.", "Tunnelling isn't calculated again for the mean values without four-phonon scattering and with one isotope of each element, but is held at 0.35 W/(m K).", "By the fitted force constants, the lowest optical mode at Γ is 83 cm⁻¹, moving the atoms mostly perpendicular to c, with 100% of its kinetic energy on O; and the lowest mode of the waves that double the cell, at the zone-boundary point q = (0, 0, 1), is 57 cm⁻¹, moving the atoms mostly perpendicular to c, with 67% of its kinetic energy on Yb, 19% on As and 13% on O. A mode can be low because its atoms are heavy, so these shares needn't show which atom is held most loosely.", "The fitted force constants give no imaginary phonon.", "Its stability wasn't tested further by a spectrum from frozen waves.", "The remaining notes are on the crystal's structure and ground state.", "The magnetic order is undecided, since the states that were compared may fill their orbitals differently."]}, "run_times": {"this_property": ["Drawing of randomly displaced supercells: 2 s on 4 vCPUs (AMD EPYC).", "r²SCAN single point, 44 runs (spin-polarised): from 55 s (72 atoms, 2×2×2 k-mesh) to 7.4 min (120 atoms, 6 k-points) on 16 vCPUs, summing to 1.8 h.", "PBEsol+U single point, 4 runs (24 atoms, spin-polarised): from 17 s (18 k-points, light settings) to 64 s (32 k-points) on 4 vCPUs (AMD EPYC), summing to 2.3 min.", "PBEsol+U single point (24 atoms, 144 k-points, spin-polarised): 45 s on 16 vCPUs (AMD EPYC).", "PBEsol+U search for the lowest filling of the orbitals, 2 runs (24 atoms, 12 k-points, spin-polarised, light settings): 12 s to 1.9 min each on 4 vCPUs (AMD EPYC).", "PBEsol+U relaxation (24 atoms, 32 k-points, spin-polarised, 8 steps): 1.9 min on 16 vCPUs (AMD EPYC).", "PBEsol+U single point with band energies, 2 runs (24 atoms, 144 k-points, spin-polarised): 55 s (bands at 36 k-points) and 67 s (bands at 89 k-points) on 16 vCPUs (AMD EPYC).", "PBEsol+U DFPT permittivity and Born charges with their ground state (24 atoms, 48 k-points, 192-point k-mesh for the field's response in a reduced basis, spin-polarised): 6.6 min on 16 vCPUs (AMD EPYC).", "phono3py and FourPhonon, phonon Boltzmann transport with three-phonon scattering and randomly sampled four-phonon processes, after a fit of force constants to given forces (12 atoms, 686 three-phonon q-points): 2.6 min on 16 vCPUs (AMD EPYC).", "Together these used 33 vCPU-hours."]}}